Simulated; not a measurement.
{"material": "CuAu(101) on MoO₂(010) (tugarinovite structure)", "family": "metal films on metallic oxides", "design": {"metal": "CuAu(101)", "substrate": "MoO2(010)"}, "interface": "CuAu(101) on MoO₂(010) (tugarinovite structure)", "metal_structure": "L1₀", "model": "A clean film on a clean face, at 0 K. It is strained to a common cell with at least six of its atoms to a layer, and never to a smaller one or a multiple of that, even where the two lattices match, so it usually meets the face at many different sites. The work of adhesion is the work to part them, or twice the metal's surface energy if that is less. The contact angle follows from it by the Young–Dupré equation.", "method": "r²SCAN+rVV10 with PAW at 450 eV, in the DFT code. The learned potential PET-MAD searched for the face's reconstruction and the film's placing, and DFT relaxed the lowest that it found, with the ceramic's lower half held and the film's outer layers rigid. There is no dipole correction. Each material's crystal and surface energy, and an insulator's band edges, were calculated once beforehand, and aren't among this design's timed runs.", "check_against_measurements": {"summary": "No measurement of wetting was found for these crystals, so the values are unchecked. On insulating oxides and halides, the same method's changes were 0.73 J/m² off, against 0.84 for predicting none.", "properties": {}}, "known_limit": "There is no Hubbard U, and no spin unless the metal is a magnet, so the oxide's metal ions at the cut face may be poorly described.", "warnings": ["The film is perfectly ordered, and none of its elements is let gather at a face. Its contact angle is only formal."], "work_of_adhesion_J_per_m2": 0.79, "work_to_part_J_per_m2": 0.79, "work_to_part_before_sides_relax_J_per_m2": 1.07, "work_to_part_by_PET_MAD_J_per_m2": 0.23, "given_back_as_sides_relax_J_per_m2": {"film": 0.13, "ceramic": 0.15}, "contact_angle_degrees": 116, "metal_surface_energy_J_per_m2": 1.41, "ceramic_surface_energy_mean_of_both_faces_J_per_m2": 2.05, "first_layer_above_highest_ceramic_atom_angstrom": 1.87, "first_layer_to_nearest_ceramic_atom": {"Au–O": {"least_angstrom": 2.27, "mean_angstrom": 2.89, "film_atoms": 10, "film_atoms_near_the_least": 2, "near_means_within_angstrom": 0.35}, "Au–Mo": {"least_angstrom": 3.03, "mean_angstrom": 3.76, "film_atoms": 10, "film_atoms_near_the_least": 2, "near_means_within_angstrom": 0.35}, "Cu–O": {"least_angstrom": 1.96, "mean_angstrom": 2.29, "film_atoms": 10, "film_atoms_near_the_least": 7, "near_means_within_angstrom": 0.35}, "Cu–Mo": {"least_angstrom": 3.21, "mean_angstrom": 3.54, "film_atoms": 10, "film_atoms_near_the_least": 6, "near_means_within_angstrom": 0.35}}, "in_the_top_angstrom_of_a_cell_of_the_bare_face": "2 O", "area_angstrom2": 134.3, "film_principal_strains": [0.0286, 0.0115], "angle_as_laid_between_film_shortest_in_plane_bond_and_face_shortest_repeat_degrees": 15.5, "k_mesh": [3, 2, 1], "crystals": ["MoO₂ is indexed in P21/c, with a = 5.522 Å, b = 4.864 Å, c = 5.625 Å, β = 120.2°, as DFT relaxed it. It started from the Materials Project's entry mp-559140, which PET-MAD relaxed first.", "CuAu is indexed in P4/mmm, with a = 2.845 Å, c = 3.533 Å, as DFT relaxed it. It started from the Crystallography Open Database's entry 9004223, which PET-MAD relaxed first."], "structure_relaxed_by_PET_MAD": {"cell_angstrom": [[8.4, -4.774, 0.0], [2.927, 14.323, 0.0], [0.0, 0.0, 29.664]], "elements": ["O", "O", "O", "O", "O", "O", "O", "O", "O", "O", "Mo", "Mo", "Mo", "Mo", "Mo", "Mo", "Mo", "Mo", "Mo", "Mo", "O", "O", "O", "O", "O", "O", "O", "O", "O", "O", "O", "O", "O", "O", "O", "O", "O", "O", "O", "O", "Mo", "Mo", "Mo", "Mo", "Mo", "Mo", "Mo", "Mo", "Mo", "Mo", "O", "O", "O", "O", "O", "O", "O", "O", "O", "O", "O", "O", "O", "O", "O", "O", "O", "O", "O", "O", "Mo", "Mo", "Mo", "Mo", "Mo", "Mo", "Mo", "Mo", "Mo", "Mo", "O", "O", "O", "O", "O", "O", "O", "O", "O", "O", "O", "O", "O", "O", "O", "O", "O", "O", "O", "O", "Mo", "Mo", "Mo", "Mo", "Mo", "Mo", "Mo", "Mo", "Mo", "Mo", "O", "O", "O", "O", "O", "O", "O", "O", "O", "O", "Cu", "Cu", "Cu", "Cu", "Cu", "Cu", "Cu", "Cu", "Cu", "Cu", "Au", "Au", "Au", "Au", "Au", "Au", "Au", "Au", "Au", "Au", "Cu", "Cu", "Cu", "Cu", "Cu", "Cu", "Cu", "Cu", "Cu", "Cu", "Au", "Au", "Au", "Au", "Au", "Au", "Au", "Au", "Au", "Au", "Cu", "Cu", "Cu", "Cu", "Cu", "Cu", "Cu", "Cu", "Cu", "Cu", "Au", "Au", "Au", "Au", "Au", "Au", "Au", "Au", "Au", "Au", "Cu", "Cu", "Cu", "Cu", "Cu", "Cu", "Cu", "Cu", "Cu", "Cu", "Au", "Au", "Au", "Au", "Au", "Au", "Au", "Au", "Au", "Au"], "positions_angstrom": [[7.189, 2.429, 5.5], [4.338, -2.346, 5.5], [4.414, 7.203, 5.5], [1.564, 2.429, 5.5], [10.04, 7.203, 5.5], [7.768, 5.242, 5.949], [4.918, 0.467, 5.949], [4.994, 10.016, 5.949], [2.143, 5.242, 5.949], [7.692, -4.307, 5.949], [3.644, 6.066, 6.766], [0.793, 1.292, 6.766], [9.269, 6.066, 6.766], [6.418, 1.292, 6.766], [6.494, 10.841, 6.766], [7.621, 3.603, 6.934], [4.77, -1.171, 6.934], [4.846, 8.378, 6.934], [1.996, 3.603, 6.934], [10.471, 8.378, 6.934], [3.743, 4.194, 7.657], [3.819, 13.743, 7.657], [9.368, 4.194, 7.657], [6.517, -0.58, 7.657], [6.593, 8.969, 7.657], [5.303, 6.655, 7.828], [2.452, 1.88, 7.828], [2.528, 11.429, 7.828], [8.078, 1.88, 7.828], [5.227, -2.894, 7.828], [5.287, 1.842, 8.226], [5.363, 11.391, 8.226], [2.512, 6.616, 8.226], [8.062, -2.933, 8.226], [8.138, 6.616, 8.226], [6.461, 4.25, 8.269], [3.61, -0.525, 8.269], [3.686, 9.024, 8.269], [9.236, -0.525, 8.269], [9.312, 9.024, 8.269], [4.825, 3.476, 9.26], [4.901, 13.025, 9.26], [2.05, 8.25, 9.26], [7.599, -1.298, 9.26], [7.675, 8.25, 9.26], [6.508, 6.084, 9.29], [3.657, 1.31, 9.29], [3.733, 10.858, 9.29], [9.283, 1.31, 9.29], [6.432, -3.465, 9.29], [4.836, 5.301, 10.223], [1.985, 0.527, 10.223], [2.061, 10.076, 10.223], [7.61, 0.527, 10.223], [7.686, 10.076, 10.223], [6.08, 7.703, 10.324], [3.23, 2.928, 10.324], [3.306, 12.477, 10.324], [8.855, 2.928, 10.324], [6.004, -1.846, 10.324], [6.033, 2.922, 10.683], [6.11, 12.487, 10.658], [3.236, 7.704, 10.665], [8.799, -1.864, 10.673], [8.892, 7.684, 10.674], [7.656, 5.306, 10.777], [4.802, 0.548, 10.77], [4.861, 10.091, 10.758], [2.003, 5.302, 10.761], [7.578, -4.244, 10.763], [3.665, 6.072, 11.667], [0.858, 1.272, 11.666], [9.345, 6.047, 11.673], [6.488, 1.286, 11.681], [6.543, 10.854, 11.644], [7.643, 3.472, 11.741], [4.781, -1.278, 11.715], [4.817, 8.272, 11.715], [1.985, 3.478, 11.73], [10.5, 8.242, 11.729], [3.666, 4.242, 12.718], [3.768, 13.78, 12.768], [9.322, 4.205, 12.729], [6.46, -0.55, 12.756], [6.506, 9.022, 12.684], [5.255, 6.642, 12.787], [2.425, 1.853, 12.838], [2.534, 11.409, 12.83], [8.061, 1.837, 12.842], [5.195, -2.915, 12.791], [5.308, 1.849, 13.263], [5.374, 11.397, 13.184], [2.472, 6.611, 13.195], [8.077, -2.973, 13.224], [8.168, 6.588, 13.238], [6.538, 4.235, 13.294], [3.688, -0.518, 13.223], [3.742, 9.008, 13.272], [0.895, 4.201, 13.275], [9.38, 8.996, 13.207], [4.783, 3.601, 14.06], [4.952, 13.092, 14.079], [1.983, 8.29, 14.13], [7.589, -1.272, 14.07], [7.645, 8.334, 13.977], [6.435, 6.096, 14.103], [3.635, 1.322, 14.144], [3.719, 10.835, 14.17], [9.228, 1.295, 14.2], [6.374, -3.506, 14.102], [5.035, 5.218, 15.223], [2.519, 0.23, 15.372], [2.356, 9.899, 15.222], [7.95, 0.163, 15.349], [7.993, 9.817, 15.201], [6.835, 7.399, 15.459], [3.907, 2.72, 15.538], [4.459, 11.971, 15.598], [0.64, 7.596, 15.434], [6.872, -2.352, 15.573], [8.549, 2.568, 17.353], [15.087, 12.787, 17.435], [8.848, 5.242, 17.658], [12.872, 1.081, 17.134], [9.325, 8.12, 17.698], [13.438, 4.386, 17.688], [9.933, 11.212, 17.441], [13.724, 7.17, 17.466], [10.689, 14.102, 17.32], [14.233, 9.966, 17.364], [11.162, 3.192, 17.571], [14.838, -0.611, 17.638], [11.232, 6.185, 17.726], [15.254, 2.342, 17.757], [11.694, 9.19, 17.652], [15.853, 5.369, 17.609], [12.481, 12.026, 17.648], [16.259, 8.249, 17.643], [13.27, 14.788, 17.538], [17.04, 10.956, 17.637], [10.489, 1.904, 19.776], [17.289, 12.402, 19.82], [11.07, 4.709, 19.797], [14.987, 0.905, 19.822], [11.586, 7.701, 19.789], [15.535, 3.91, 19.779], [12.198, 10.567, 19.799], [16.09, 6.754, 19.778], [12.827, 13.426, 19.799], [16.702, 9.594, 19.822], [8.52, 3.77, 19.752], [12.43, -0.018, 19.641], [9.052, 6.71, 19.824], [13.027, 2.796, 19.73], [9.63, 9.709, 19.738], [13.533, 5.828, 19.785], [10.24, 12.552, 19.676], [14.096, 8.66, 19.699], [10.866, 15.327, 19.641], [14.715, 11.461, 19.683], [7.804, 2.502, 21.948], [14.638, 13.006, 21.948], [8.39, 5.366, 21.948], [12.297, 1.547, 21.948], [8.975, 8.231, 21.948], [12.882, 4.412, 21.948], [9.56, 11.096, 21.948], [13.468, 7.276, 21.948], [10.146, 13.96, 21.948], [14.053, 10.141, 21.948], [10.343, 3.457, 21.948], [14.251, -0.363, 21.948], [10.929, 6.321, 21.948], [14.836, 2.502, 21.948], [11.514, 9.186, 21.948], [15.421, 5.366, 21.948], [12.099, 12.051, 21.948], [16.007, 8.231, 21.948], [12.685, 14.915, 21.948], [16.592, 11.096, 21.948], [9.572, 2.126, 24.164], [16.406, 12.63, 24.164], [10.157, 4.991, 24.164], [14.065, 1.171, 24.164], [10.743, 7.855, 24.164], [14.65, 4.036, 24.164], [11.328, 10.72, 24.164], [15.235, 6.9, 24.164], [11.913, 13.585, 24.164], [15.82, 9.765, 24.164], [7.618, 4.036, 24.164], [11.526, 0.216, 24.164], [8.204, 6.9, 24.164], [12.111, 3.081, 24.164], [8.789, 9.765, 24.164], [12.696, 5.946, 24.164], [9.374, 12.63, 24.164], [13.282, 8.81, 24.164], [9.96, 15.494, 24.164], [13.867, 11.675, 24.164]]}, "structure_relaxed_by_DFT": {"cell_angstrom": [[8.4, -4.774, 0.0], [2.927, 14.323, 0.0], [0.0, 0.0, 29.664]], "elements": ["O", "O", "O", "O", "O", "O", "O", "O", "O", "O", "Mo", "Mo", "Mo", "Mo", "Mo", "Mo", "Mo", "Mo", "Mo", "Mo", "O", "O", "O", "O", "O", "O", "O", "O", "O", "O", "O", "O", "O", "O", "O", "O", "O", "O", "O", "O", "Mo", "Mo", "Mo", "Mo", "Mo", "Mo", "Mo", "Mo", "Mo", "Mo", "O", "O", "O", "O", "O", "O", "O", "O", "O", "O", "O", "O", "O", "O", "O", "O", "O", "O", "O", "O", "Mo", "Mo", "Mo", "Mo", "Mo", "Mo", "Mo", "Mo", "Mo", "Mo", "O", "O", "O", "O", "O", "O", "O", "O", "O", "O", "O", "O", "O", "O", "O", "O", "O", "O", "O", "O", "Mo", "Mo", "Mo", "Mo", "Mo", "Mo", "Mo", "Mo", "Mo", "Mo", "O", "O", "O", "O", "O", "O", "O", "O", "O", "O", "Cu", "Cu", "Cu", "Cu", "Cu", "Cu", "Cu", "Cu", "Cu", "Cu", "Au", "Au", "Au", "Au", "Au", "Au", "Au", "Au", "Au", "Au", "Cu", "Cu", "Cu", "Cu", "Cu", "Cu", "Cu", "Cu", "Cu", "Cu", "Au", "Au", "Au", "Au", "Au", "Au", "Au", "Au", "Au", "Au", "Cu", "Cu", "Cu", "Cu", "Cu", "Cu", "Cu", "Cu", "Cu", "Cu", "Au", "Au", "Au", "Au", "Au", "Au", "Au", "Au", "Au", "Au", "Cu", "Cu", "Cu", "Cu", "Cu", "Cu", "Cu", "Cu", "Cu", "Cu", "Au", "Au", "Au", "Au", "Au", "Au", "Au", "Au", "Au", "Au"], "positions_angstrom": [[7.189, 2.429, 5.5], [4.338, -2.346, 5.5], [4.414, 7.203, 5.5], [1.564, 2.429, 5.5], [10.04, 7.203, 5.5], [7.768, 5.242, 5.949], [4.918, 0.467, 5.949], [4.994, 10.016, 5.949], [2.143, 5.242, 5.949], [7.692, -4.307, 5.949], [3.644, 6.066, 6.766], [0.793, 1.292, 6.766], [9.269, 6.066, 6.766], [6.418, 1.292, 6.766], [6.494, 10.841, 6.766], [7.621, 3.603, 6.934], [4.77, -1.171, 6.934], [4.846, 8.378, 6.934], [1.996, 3.603, 6.934], [10.471, 8.378, 6.934], [3.743, 4.194, 7.657], [3.819, 13.743, 7.657], [9.368, 4.194, 7.657], [6.517, -0.58, 7.657], [6.593, 8.969, 7.657], [5.303, 6.655, 7.828], [2.452, 1.88, 7.828], [2.528, 11.429, 7.828], [8.078, 1.88, 7.828], [5.227, -2.894, 7.828], [5.287, 1.842, 8.226], [5.363, 11.391, 8.226], [2.512, 6.616, 8.226], [8.062, -2.933, 8.226], [8.138, 6.616, 8.226], [6.461, 4.25, 8.269], [3.61, -0.525, 8.269], [3.686, 9.024, 8.269], [9.236, -0.525, 8.269], [9.312, 9.024, 8.269], [4.825, 3.476, 9.26], [4.901, 13.025, 9.26], [2.05, 8.25, 9.26], [7.599, -1.298, 9.26], [7.675, 8.25, 9.26], [6.508, 6.084, 9.29], [3.657, 1.31, 9.29], [3.733, 10.858, 9.29], [9.283, 1.31, 9.29], [6.432, -3.465, 9.29], [4.836, 5.301, 10.223], [1.985, 0.527, 10.223], [2.061, 10.076, 10.223], [7.61, 0.527, 10.223], [7.686, 10.076, 10.223], [6.08, 7.703, 10.324], [3.23, 2.928, 10.324], [3.306, 12.477, 10.324], [8.855, 2.928, 10.324], [6.004, -1.846, 10.324], [6.043, 2.926, 10.707], [6.099, 12.493, 10.679], [3.231, 7.733, 10.691], [8.784, -1.843, 10.693], [8.888, 7.677, 10.697], [7.645, 5.291, 10.802], [4.792, 0.538, 10.781], [4.842, 10.092, 10.771], [1.983, 5.312, 10.776], [7.553, -4.258, 10.777], [3.656, 6.098, 11.668], [0.844, 1.286, 11.66], [9.357, 6.022, 11.693], [6.505, 1.296, 11.692], [6.528, 10.861, 11.662], [7.696, 3.434, 11.75], [4.797, -1.321, 11.694], [4.822, 8.275, 11.741], [1.978, 3.474, 11.738], [10.518, 8.204, 11.705], [3.7, 4.259, 12.676], [3.82, 13.802, 12.704], [9.369, 4.186, 12.696], [6.493, -0.568, 12.682], [6.553, 9.046, 12.7], [5.287, 6.607, 12.749], [2.441, 1.812, 12.779], [2.624, 11.339, 12.695], [8.126, 1.751, 12.78], [5.229, -2.984, 12.756], [5.324, 1.836, 13.302], [5.407, 11.404, 13.225], [2.521, 6.584, 13.26], [8.093, -3.008, 13.263], [8.184, 6.58, 13.28], [6.66, 4.115, 13.368], [3.833, -0.63, 13.3], [3.791, 8.99, 13.357], [0.928, 4.134, 13.373], [9.556, 8.831, 13.33], [4.851, 3.64, 13.988], [5.017, 13.16, 14.019], [1.988, 8.228, 14.213], [7.572, -1.241, 14.023], [7.752, 8.372, 13.961], [6.407, 5.966, 14.029], [3.595, 1.207, 14.076], [3.639, 10.804, 14.209], [9.265, 1.342, 14.294], [6.376, -3.664, 14.052], [5.172, 5.101, 15.302], [2.617, 0.164, 15.407], [2.112, 10.153, 15.019], [7.684, 0.231, 15.206], [8.297, 9.584, 15.377], [6.801, 7.364, 15.308], [3.897, 2.701, 15.375], [4.48, 11.978, 15.479], [0.315, 7.732, 15.23], [6.823, -2.342, 15.433], [8.475, 2.572, 17.156], [15.041, 12.835, 17.255], [8.853, 5.267, 17.37], [12.837, 1.191, 17.054], [9.338, 8.167, 17.396], [13.362, 4.404, 17.39], [9.929, 11.228, 17.295], [13.733, 7.19, 17.322], [10.622, 14.085, 17.158], [14.286, 10.044, 17.313], [11.11, 3.21, 17.15], [14.811, -0.559, 17.518], [11.246, 6.203, 17.583], [15.269, 2.39, 17.569], [11.707, 9.229, 17.457], [15.776, 5.422, 17.515], [12.47, 12.074, 17.431], [16.294, 8.262, 17.475], [13.208, 14.836, 17.117], [17.02, 10.999, 17.474], [10.499, 1.922, 19.499], [17.315, 12.419, 19.645], [11.083, 4.633, 19.563], [15.004, 0.952, 19.645], [11.625, 7.736, 19.605], [15.557, 3.892, 19.62], [12.232, 10.59, 19.594], [16.145, 6.792, 19.626], [12.855, 13.512, 19.542], [16.739, 9.618, 19.636], [8.536, 3.813, 19.506], [12.422, 0.009, 19.438], [9.078, 6.736, 19.551], [13.01, 2.803, 19.454], [9.634, 9.708, 19.502], [13.528, 5.8, 19.555], [10.277, 12.58, 19.479], [14.11, 8.66, 19.514], [10.89, 15.369, 19.423], [14.716, 11.507, 19.496], [7.72, 2.538, 21.715], [14.554, 13.042, 21.715], [8.305, 5.403, 21.715], [12.213, 1.583, 21.715], [8.891, 8.268, 21.715], [12.798, 4.448, 21.715], [9.476, 11.132, 21.715], [13.383, 7.313, 21.715], [10.061, 13.997, 21.715], [13.969, 10.177, 21.715], [10.259, 3.493, 21.715], [14.166, -0.326, 21.715], [10.844, 6.358, 21.715], [14.752, 2.538, 21.715], [11.43, 9.222, 21.715], [15.337, 5.403, 21.715], [12.015, 12.087, 21.715], [15.922, 8.268, 21.715], [12.6, 14.952, 21.715], [16.508, 11.132, 21.715], [9.488, 2.162, 23.931], [16.322, 12.666, 23.931], [10.073, 5.027, 23.931], [13.98, 1.208, 23.931], [10.658, 7.892, 23.931], [14.566, 4.072, 23.931], [11.244, 10.756, 23.931], [15.151, 6.937, 23.931], [11.829, 13.621, 23.931], [15.736, 9.802, 23.931], [7.534, 4.072, 23.931], [11.441, 0.253, 23.931], [8.119, 6.937, 23.931], [12.027, 3.118, 23.931], [8.705, 9.802, 23.931], [12.612, 5.982, 23.931], [9.29, 12.666, 23.931], [13.197, 8.847, 23.931], [9.875, 15.531, 23.931], [13.783, 11.712, 23.931]]}, "run_times": ["search of a film's placings with PET-MAD (200 atoms): 197 s on 16 vCPUs (Intel Xeon).", "r²SCAN+rVV10 relaxation of a slab, 5 runs (80 to 200 atoms): 84 to 2,826 s each on 16 vCPUs (AMD EPYC)."]}